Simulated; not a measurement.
{"formula": "CaO", "space_group": "Pm-3m", "property": "lattice thermal conductivity", "of": {"temperature_K": 300}, "method": {"name": "harmonic phonons by finite displacements in r²SCAN", "program": "Our DFT code for the forces and phonopy 4.13 for the interpolation, with our own scripts for the force constants and sums", "known_error": "In our tests of r²SCAN, 11 of 136 crystals with a measured structure had an imaginary mode, and in 7 crystals whose lowest mode was at 20i to 73i cm⁻¹, VASP's lay within 9 cm⁻¹ of it."}, "notes": ["The remaining notes are on the crystal's structure and ground state.", "The gap in r²SCAN is typically 20 to 30% too narrow, by our tests."], "caution": "Some of these results are doubtful; see the notes after them.", "values": {"conductivity_W_per_m_K": null}, "structure": {"cell": {"a": 2.903}, "sites": [["Ca", "1a", 0, 0, 0], ["O", "1b", 0.5, 0.5, 0.5]], "relaxed_in": "r²SCAN", "starting_structure": "a calculated one from the Materials Cloud three-dimensional crystals database, as copied in the data set Massive Atomic Diversity"}, "ground_state": {"method": "r²SCAN", "program": "our DFT code", "energy_above_hull_meV_per_atom": 477, "magnetic_order": "none"}, "notes_on_the_results": {"notes": ["No conductivity was calculated, since the Boltzmann equation needs every phonon to be real.", "There are imaginary modes at 9 of the 19 wavevectors that were calculated. The lowest calculated mode is 128i cm⁻¹ at M. It has 100% of its kinetic energy on Ca. Ca moves furthest. So the crystal would distort at 0 K, unless zero-point motion prevents it. Heat can make such a structure stable, which harmonic phonons can't show.", "The remaining notes are on the crystal's structure and ground state.", "The crystal lies 477 meV per atom above another structure of this formula, a measured one (COD 9006712) in space group Fm-3m."]}, "run_times": {"this_property": ["Our DFT code, r²SCAN single point, 12 runs: from 5 s (2 atoms, 1,024 k-points) to 25 s (8 atoms, 256 k-points) on 4 vCPUs (AMD EPYC), summing to 3.2 min.", "Our DFT code, r²SCAN single point, 16 runs (16 atoms, 128 k-points): 10 to 15 s each on 16 vCPUs (AMD EPYC), summing to 3.4 min.", "Our DFT code, r²SCAN DFPT permittivity and Born charges with their ground state (2 atoms, 500 k-points, further k-points of its own for the field's response): 8 s on 4 vCPUs (AMD EPYC).", "phonopy, phonon spectrum and thermal properties from given force constants (2 atoms): 2 s on 4 vCPUs (AMD EPYC).", "phonopy, phonon density of states from given force constants (2 atoms): 6 s on 4 vCPUs (AMD EPYC).", "Together these used 67 vCPU-minutes."]}}